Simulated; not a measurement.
{"formula": "HfS2", "space_group": "P-3m1", "property": "barrier to an ion's migration", "of": {"ion": "S", "charge": -2, "mechanism": "vacancy", "path": "the easiest"}, "method": {"name": "r²SCAN+rVV10 in a supercell, on paths from nudged elastic bands in the learned potential PET-MAD", "program": "The DFT code, with UPET 0.3.1 and ASE 3.30 for the paths", "known_error": "For doubly charged ions in crystals without moments we have compared only four barriers with measurements, which plain r²SCAN missed by 0.1 to 0.3 eV, three of them too low."}, "notes": ["The barrier is the least energy, above the lowest form of one isolated vacancy, at which the hops that were found join into an endless path. The energy to make the vacancy, its binding to other defects, and zero-point motion are left out.", "The supercell has 54 atoms and repeats every 10.9 Å, with the crystal's lattice held. The vacancy is made by removing S²⁻, against a uniform background charge, so no polaron goes with it.", "The potential's own figures come from structures that the learned potential PET-MAD relaxed and DFT didn't. The potential was trained on r²SCAN, and has no notion of charge.", "The limiting hop is that of DFT's path, and needn't be the one that sets the potential's own barrier.", "The search follows a limited number of forms and hops, and can miss a lower path.", "Fixed settings of the search for hops, unless a run says otherwise: BFGS relaxes the defect's forms to 0.015 eV/Å or for 150 steps, whichever comes first. Each hop is first relaxed halfway along, in up to 5 of the roomiest ways past the atoms in between. Only hops that may bear on a barrier, and a few more, get a band, by one of those ways. Another way gets one only if its middle lies below that band's top, so a lower way can be missed. A band starts with 5 to 9 images between its ends, and has springs of 1 eV/Å² and the improved tangent. FIRE moves it to 0.3 eV/Å or for 25 steps, and then, with its top image climbing and looser limits for the others, to 0.04 eV/Å or for 80 steps. A band that passes a resting place is split there. A top image that hasn't settled is then moved on its own, by BFGS. A hop is given up if its ends relax to other places, if over 0.12 eV/Å is left on its top image, or if an atom jumps over 2.2 Å between images. In a larger cell BFGS relaxes each form and saddle to 0.01 eV/Å or for 110 steps, with a saddle kept from moving along its unstable mode, or along its band if none is found. It counts as lost there if its fastest atom's distance to one of its 4 nearest neighbours changes by over 0.3 Å. Any band still running 120 minutes into the search is stopped, and so is any relaxation at 180 minutes.", "Fixed settings of the denser bands in PET-MAD: up to 12 hops that still have no saddle, and may decide the easiest path or the barrier that was asked for, get such bands from two starts, and keep the lower. Those have 7 to 35 images between their ends, whatever number the run has set, and springs of 5 eV/Å². FIRE moves them whole for up to 250 steps, and only then do their top images climb, by BFGS. They are given up 220 minutes into the search, and in this potential the search's other two limits on time are 180 minutes longer than usual.", "Fixed settings of DFT's correction of a hop: it takes up to 10 quasi-Newton steps, which start from the potential's force constants and move no atom over 0.2 Å. They end once the next is predicted to change the energy by under 0.02 eV, or 0.06 after the last that is allowed, and that change is added. A saddle whose first forces reach 0.15 eV/Å (rms) is also tested by a step off it, if any step is left.", "The values leave out spin–orbit coupling.", "The remaining notes are on the crystal's structure and ground state.", "A crystal with this formula and space group has been made, but this one began from another, predicted structure, and needn't have the same arrangement of atoms.", "The gap in r²SCAN+rVV10 is typically 20 to 30% too narrow, by our tests."], "caution": "Some of these results are doubtful; see the notes after them.", "values": {"barrier_eV": 1.74, "path_crosses_the_crystal": "in the ab plane", "hops_calculated_in_DFT": [{"between": "two S sites", "length_Å": 3.63, "direction": "along a", "saddle_above_the_lowest_form_eV": 1.74}, {"between": "two S sites", "length_Å": 3.56, "saddle_above_the_lowest_form_eV": 1.87}], "neighbours_of_the_moving_ion": {"at_the_limiting_saddle": "3 Hf at 2.44 to 2.79 Å and 4 S at 3.03 to 3.32 Å", "nearest_other_atom_there": "Hf at 4.25 Å", "nearest_Hf_there_had_they_not_moved": "1.93 to 2.95 Å", "nearest_Hf_when_it_is_on_its_lattice_site": "3 at 2.54 Å"}, "by_the_learned_potential_alone": {"barrier_without_size_correction_eV": 1.57, "energies_along_the_limiting_hop_without_size_correction_eV": [0.0, 0.33, 1.19, 1.7, 1.76, 1.68, 1.17, 0.28, 0.0], "limiting_hop_bows_by_Å": 0.4}}, "structure": {"cell": {"a": 3.63, "c": 5.88}, "sites": [["Hf", "1a", 0, 0, 0], ["S", "2d", "1/3", "2/3", 0.2446]], "relaxed_in": "r²SCAN+rVV10", "starting_structure": "a guess, made by putting other elements into another crystal's structure, and relaxing or resizing it with learned potentials"}, "ground_state": {"method": "r²SCAN+rVV10", "program": "dft", "energy_above_hull_meV_per_atom": 0, "magnetic_order": "none"}, "notes_on_the_results": {"notes": ["The barrier isn't corrected for the strain between the defect and its periodic copies, which is often worth 0.1 eV. The potential's correction, from a cell of 324 atoms (18.9 Å), wasn't applied, since its energies shift there against each other by up to 0.25 eV, which for an anion's vacancy may come from a change of its charge in the potential, and not from strain. With the larger cell's energies, the potential's own barrier would go from 1.57 to 1.45 eV. No elastic band was run there, and its forms and saddles were only relaxed again, so one of them may have turned into another. By a sum over point charges, the charge's interaction with its copies makes the barrier too high by about 0.9 eV divided by the static permittivity, which wasn't calculated.", "On the potential's vacancy and saddle, r²SCAN+rVV10 found forces of 0.12 eV/Å (rms). Relaxing them in r²SCAN+rVV10 moved atoms by up to 0.13 Å. That took 1 step for the vacancy and 1 step for the saddle.", "Of 5 candidate hops, the potential has a finished band for 3. With no correction for the cell's size, it has the limiting hop's top at 1.76 eV. The lowest hop that this calculation left to the potential is one of 5.16 Å, with its top at 2.92 eV. Those with no finished band include one of 3.66 Å, whose roughly relaxed middle lies at 2.90 eV.", "Joining hops into one network in all three directions takes 2.28 eV with a size correction, by a calculation that rests partly on structures which only the potential relaxed.", "To the potential this lattice is squeezed, with a mean pressure of 1.3 GPa, which can shift its own values.", "In the supercell the potential has 1.57 eV for the saddle that limits its own easiest path, and on the same structures, with no atom moved, a second potential, PET-OMat, has 1.57 eV.", "The remaining notes are on the crystal's structure and ground state.", "The crystal's relaxation began in space group P-3m1 with 9 atoms in the primitive cell, and ended within 0.03 Å of a smaller cell in that group.", "Only estimates put some other structures of this formula higher, so one may still be lower. They rest on stored DFT results in the DFT code's r²SCAN, shifted by a fit to the scale of the DFT code's r²SCAN+rVV10. Only the shift depends on structures that a learned potential relaxed."]}, "run_times": {"this_property": ["The learned potential PET-MAD, relaxations and nudged elastic bands for a vacancy's hops, then single points of the smaller cell in PET-OMat (53 atoms, at least 3 paths, minima and saddles relaxed again with 323 atoms): 3.9 min on 16 vCPUs (Intel Xeon).", "The learned potential PET-MAD, finite-difference Hessian to precondition DFT's steps, 3 runs (53 atoms): 27 to 33 s each on 4 vCPUs (AMD EPYC), summing to 91 s.", "r²SCAN+rVV10 single point, 7 runs (53 atoms, 1 k-point, charged cell): 26 to 39 s each on 4 vCPUs (Intel Xeon), summing to 3.9 min.", "Together these used 83 vCPU-minutes."]}}